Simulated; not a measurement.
{"fragment": "PH2", "formula": "PH2", "face": "Mo(110)", "about": "Part of a network of reactions for the thermal atomic layer deposition of Mo on itself. The slab was cut from the crystal at rev-vdW-DF2's lattice (a = 3.149 Å), and is 6.7 Å thick, with its lowest 50% of atoms held. In rev-vdW-DF2's tests of this slab with Cl, CO and an adatom, a finer k-mesh than the energies' moved an energy of adsorption by up to 0.03 eV (1.5%), a wider cell (where the site was the same) by 0.02 eV (0.8%), and more held layers by 0.02 eV (0.9%), where the percentages are of those energies' mean size. ", "method": "Plane-wave PAW DFT. rev-vdW-DF2 made the structures and vibrations, from starts that learned potentials proposed, and r²SCAN+rVV10, optB88-vdW and RPBE are single points on those structures. optB88-vdW is close kin to rev-vdW-DF2, so their agreement shows little, and RPBE has no dispersion, so it binds large fragments too weakly. A star marks what is adsorbed. Each fragment is alone in its cell on a clean face, where a film that grows is crowded and rough. Energies are electronic, with no zero-point energy unless they say so. The slab is Mo64, with its lowest 32 atoms held, in a cell of 1.12 nm² by 22.5 Å, with a dipole correction. Its k-mesh is 2×2 shifted for structures and 3×3 for energies, which are extrapolated from a Gaussian smearing of 0.2 eV. Each energy had a search for lower electronic states. rev-vdW-DF2's also tested for a magnet, and the other methods have spin only where it found one. Free molecules and solids were relaxed in rev-vdW-DF2 too, in cells and meshes of their own, and each method has one cutoff for them and the slab. Atoms count as bonded within 1.22 times the sum of their covalent radii plus 0.1 Å, and hollows of different stacking aren't told apart. Wavenumbers are with the slab held still, so by the reduced mass the stretch of a bond to one of its atoms is too low, by up to about half where that atom is much the lighter.", "search": "The learned potential PET-MAD relaxed 32 starts, which were made by docking it at random sites. It then tried 16 changes to the lowest. Another learned potential relaxed 96 more starts. DFT relaxed 3 of the proposed structures.", "known_errors": ["Against 9 binding energies of H, O and small molecules on Ru, Rh and Ir, derived from measurements, the mean absolute error was 0.33 eV (29% of the mean size) in rev-vdW-DF2, 0.49 (43%) in r²SCAN+rVV10, 0.33 (29%) in optB88-vdW and 0.29 (25%) in RPBE. In rev-vdW-DF2, all of them were too strong. RPBE's error is mostly that of NH₃ and two alkanes, which it binds too weakly or not at all. In rev-vdW-DF2, 7 differences between them of over 0.2 eV (0.61 on average) were 25% off, and 100% had the right sign. So rev-vdW-DF2 missed our pass mark (0.2 eV and 25%, with differences under 50% off and 85% right in sign). Trends between faces are barely tested. No measured case had a halogen, a precursor or a large ligand, or was on Mo or a compound.", "A random 75 early fragments were searched again, about three times as hard and from another seed. In rev-vdW-DF2 that found a state over 0.1 eV lower (3% of a mean formation energy) in 6 of them, by at most 0.8 eV. The larger ones among them had had about 50 to 65 starts on PET-MAD, where later ones have 112."], "first_starts_that_became_something_else_on_PET-MAD": {"2 H* + P*": 14, "PH* + H*": 13}, "formation_energy_eV": {"reaction": "PH3(g) → PH2* + 0.5 H2(g)", "rev-vdW-DF2": -2.05, "r²SCAN+rVV10": -2.23, "optB88-vdW": -1.93, "RPBE": -1.48, "range": "0.75 eV, 39% of their mean size (0.30 eV without RPBE)", "signs": "agree"}, "in_rev-vdW-DF2": {"bonded": "P to 3 Mo; H to 1 Mo (×2)", "bonds_to_the_slab_Å": {"P1–Mo(s)": [2.45, 2.56, 2.61], "H2–Mo(s)": [1.95], "H3–Mo(s)": [1.93]}, "own_bonds_Å": {"P1–H2": 1.58, "P1–H3": 1.58}, "bader_charge_e": -0.6, "bader_charges_e": {"P1": -0.02, "H2": -0.29, "H3": -0.3}, "work_function_eV": {"clean": 4.84, "with_it": 4.84}, "d_band_centre_of_the_bonded_atoms_when_clean_eV": -0.21, "largest_move_of_a_slab_atom_Å": 0.11, "wavenumbers_cm-1": "165 196 273 395 647 864 995 1371 1381", "poses_and_their_eV_above_it_on_the_structures_mesh": [["P to 3 Mo; H to 1 Mo (×2)", 0.0], ["P to 3 Mo; H to 1 Mo (×2)", 0.08], ["P to 2 Mo", 0.24]], "structure_Å": "P1 0.00 0.00 1.92; H2 -1.43 0.67 1.97; H3 -0.66 -1.44 1.93; Mo(s) 1.33 0.84 0.04; Mo(s) -0.47 -1.75 0.04; Mo(s) -1.49 0.90 0.04"}, "run_times": ["a search for a fragment's poses with the learned potential PET-MAD (67 atoms): 120 s on 16 vCPUs (AMD EPYC).", "relaxations with a learned potential, and not DFT (67 atoms): 13 s on one shared H100.", "rev-vdW-DF2 relaxation of a slab, 4 runs (64 to 67 atoms): 29 to 68 s each on 16 vCPUs (AMD EPYC).", "rev-vdW-DF2 single point on a slab, with a search for lower electronic states, 3 runs (64 to 67 atoms): 19 to 256 s each on 16 vCPUs (AMD EPYC).", "r²SCAN+rVV10 single point on a slab, with a search for lower electronic states, 2 runs (64 to 67 atoms): 122 to 123 s each on 16 vCPUs (AMD EPYC).", "optB88-vdW single point on a slab, with a search for lower electronic states, 2 runs (64 to 67 atoms): 37 to 82 s each on 16 vCPUs (AMD EPYC, Intel Xeon).", "RPBE single point on a slab, with a search for lower electronic states, 2 runs (64 to 67 atoms): 32 to 41 s each on 16 vCPUs (AMD EPYC).", "rev-vdW-DF2 force constants of an adsorbate by finite differences in the DFT code (67 atoms): 259 s on 16 vCPUs (AMD EPYC)."]}